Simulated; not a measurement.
{"step": "Ru(CO)* → Ru* + CO*", "face": "RuAl(100)", "about": "Part of a network of reactions for the thermal atomic layer deposition of RuAl on itself. The slab was cut from the crystal at rev-vdW-DF2's lattice (a = 2.993 Å), and is 8.8 Å thick, with its lowest 57% of atoms held and Al outermost. In rev-vdW-DF2 it had the lowest surface energy of 8 endings of 5 low-index faces that aren't polar, each in its smallest cell, at chemical potentials midway between those of the film's equilibria with its two neighbouring solids. In rev-vdW-DF2's tests of this slab with Cl, CO and an adatom, a finer k-mesh than the energies' moved an energy of adsorption by up to 0.02 eV (0.9%), a wider cell (where the site was the same) by 0.02 eV (0.9%), and more held layers by 0.02 eV (1.2%), where the percentages are of those energies' mean size.", "method": "Plane-wave PAW DFT in our DFT code. rev-vdW-DF2 made the structures and vibrations, from starts that learned potentials proposed, and r²SCAN+rVV10, optB88-vdW and RPBE are single points on those structures. optB88-vdW is close kin to rev-vdW-DF2, so their agreement shows little, and RPBE has no dispersion, so it binds large fragments too weakly. A star marks what is adsorbed. Each fragment is alone in its cell on a clean face, where a film that grows is crowded and rough. Energies are electronic, with no zero-point energy unless they say so. The slab is Al48Ru36, with its lowest 48 atoms held, in a cell of 1.07 nm² by 27.5 Å, with a dipole correction. Its k-mesh is 2×2 shifted for structures and 3×3 for energies, which are extrapolated from a Gaussian smearing of 0.2 eV. Each energy had a search for lower electronic states. rev-vdW-DF2's also tested for a magnet, and the other methods have spin only where it found one. Wavenumbers are with the slab held still, so by the reduced mass the stretch of a bond to one of its atoms is too low, by up to about half where that atom is much the lighter. Reactants and products are each at their lowest found, and apart, from runs that aren't among those timed here. Atoms count as bonded within 1.22 times the sum of their covalent radii plus 0.1 Å, and hollows of different stacking aren't told apart.", "search": "The learned potential PET-MAD began 18 scans and 40 guesses with the bonds half made, and refined the lowest, which it also tried at 24 other places. Another learned potential climbed from 32 copies of the lowest tops. DFT tried 2 of the lowest paths, and a lower one may exist. Moves between sites and conformers are taken to be faster than the step. One calculator jumped between all these structures, which is the likely cause of any warning on its trajectory's energy.", "known_errors": ["Against 15 barriers of small molecules on Ru, Rh, Ir and NiAl, derived from measurements (three are those of functionals that match molecular beams, one of them RPBE), the mean absolute error was 0.41 eV (46% of the mean size) in rev-vdW-DF2, 0.50 (55%) in r²SCAN+rVV10, 0.35 (39%) in optB88-vdW and 0.16 (18%) in RPBE. On average rev-vdW-DF2 put the 7 from the gas 0.56 eV (77%) too low, the 5 splittings on the surface 0.29 eV (31%) too low and the 3 recombinations 0.28 eV (22%) too high. In rev-vdW-DF2, 29 differences between them of over 0.2 eV (0.87 on average) were 58% off, and 86% had the right sign. So rev-vdW-DF2 missed our pass mark (0.2 eV and 25%, with differences under 50% off and 85% right in sign). RPBE met it. Trends between faces are barely tested. No measured case had a halogen, a precursor or a large ligand, or was on Mo or a silicide.", "In all 26 whole reactions that were checked against tabulated enthalpies (of metal halides, carbonyls and RuO₄), all four methods put the way from the gaseous precursor to the film too far uphill, by a mean 1.6 to 1.9 eV a molecule (47% to 57% of the mean size). Their spread doesn't show this error, and how it's shared among the steps is unknown.", "A random 162 steps were searched again on PET-MAD alone, about three times as hard and from another seed. In rev-vdW-DF2 its top was over 0.1 eV lower (about 14% of a typical barrier) in 24, and that much higher in 11. Only 10 of the lower ones were converged saddles that lead to the products, and those were at most 0.5 eV lower.", "As a test of the program alone, VASP made r²SCAN+rVV10 single points on the same structures for 1099 steps of smaller fragments without spin. Its barriers differed from our DFT code's by a mean 0.004 eV (0.6% of their mean size), and by at most 0.03."], "outcome": "The top is a saddle that was converged on DFT's forces, with a negative curvature along its mode. DFT relaxations from its two sides gave the structures before and after it. Those could stop at 0.05 eV/Å, so either may be a shelf and no true minimum.", "top_above_the_reactants_eV": {"rev-vdW-DF2": 1.91, "r²SCAN+rVV10": 1.99, "optB88-vdW": 1.91, "RPBE": 2.17, "range": "0.26 eV, 13% of their mean size (0.08 eV without RPBE)"}, "reaction_energy_eV": {"rev-vdW-DF2": 1.42, "r²SCAN+rVV10": 1.49, "optB88-vdW": 1.35, "RPBE": 1.37, "range": "0.14 eV, 10% of their mean size (0.14 eV without RPBE)", "signs": "agree"}, "rates": {"about": "By transition-state theory, at kT/h over the highest in free energy of the top and the two sides, with no tunnelling, diffusion or count of equivalent paths. Where two fragments meet, a constant is per site, and is to be multiplied by both coverages. The adsorbate's atoms vibrate harmonically on a rigid slab, with imaginary modes and those under 50 cm⁻¹ raised to that, which understates the entropy of what is loosely bound.", "°C": [200, 300, 400], "forward": {"rev-vdW-DF2_zero_point_change_to_the_top_eV": -0.05, "rev-vdW-DF2_prefactor_over_the_top_at_300_°C_per_s": "5.2e+11", "log10_rate_constant_per_s": {"rev-vdW-DF2": [-8.1, -4.7, -2.2], "r²SCAN+rVV10": [-9.0, -5.4, -2.8], "optB88-vdW": [-8.1, -4.6, -2.2], "RPBE": [-10.9, -7.0, -4.2], "range": [2.8, 2.4, 2.0], "range_without_RPBE": [0.9, 0.8, 0.6]}}, "backward": {"rev-vdW-DF2_zero_point_change_to_the_top_eV": -0.03, "rev-vdW-DF2_prefactor_over_the_top_at_300_°C_per_s": "3.2e+11", "log10_rate_constant_per_s": {"rev-vdW-DF2": [6.6, 7.5, 8.1], "r²SCAN+rVV10": [6.4, 7.3, 7.9], "optB88-vdW": [5.9, 6.9, 7.6], "RPBE": [3.3, 4.7, 5.7], "range": [3.3, 2.8, 2.4], "range_without_RPBE": [0.7, 0.6, 0.5]}}}, "in_rev-vdW-DF2": {"apart": {"Ru(CO)*": "Ru to 4 Al and 1 Ru", "Ru*": "Ru to 4 Al and 1 Ru", "CO*": "C to 1 Al"}, "along_the_path": {"before": {"eV_against_the_top_on_the_structures_mesh": -0.8, "parting_Ru1–C2_Å": 2.02, "bonded": "Ru to 4 Al and 1 Ru; C to 3 Al and 1 Ru; O to 1 Al"}, "top": {"eV_against_the_top_on_the_structures_mesh": 0.0, "parting_Ru1–C2_Å": 3.42, "bonded": "Ru to 4 Al and 1 Ru; C to 3 Al and 1 Ru; O to 1 Al"}, "after": {"eV_against_the_top_on_the_structures_mesh": -0.05, "parting_Ru1–C2_Å": 3.8, "bonded": "Ru to 4 Al and 1 Ru; C to 2 Al and 1 Ru; O to 1 Al"}}, "at_the_top": {"bonds_to_the_slab_Å": {"Ru1–Al(s)": [2.46, 2.47, 2.47, 2.48], "Ru1–Ru(s)": [2.97], "C2–Ru(s)": [2.04], "C2–Al(s)": [2.04, 2.23, 2.38], "O3–Al(s)": [1.88]}, "own_bonds_Å": {"C2–O3": 1.33}, "bader_charge_e": -3.59, "bader_charges_e": {"Ru1": -1.89, "C2": -0.43, "O3": -1.28}, "work_function_eV": {"clean": 3.36, "with_it": 3.89}, "d_band_centre_of_the_bonded_atoms_when_clean_eV": -1.24, "largest_move_of_a_slab_atom_Å": 0.21, "wavenumbers_cm-1": "47i 123 128 187 190 330 384 432 1118", "structure_Å": "Ru1 0.00 0.00 1.56; C2 2.86 -1.73 0.83; O3 2.67 -2.75 1.66; Ru(s) 0.05 -0.03 -1.41; Al(s) -1.96 -0.40 0.11; Al(s) -0.38 1.96 0.12; Al(s) 2.02 0.40 0.20; Al(s) 0.32 -2.00 0.12; Ru(s) 2.51 -1.68 -1.17; Al(s) 4.68 -1.14 0.12; Al(s) 2.87 -3.86 0.15"}}, "run_times": ["a search for a fragment's poses with the learned potential PET-MAD (87 atoms): 589 s on 16 vCPUs (AMD EPYC).", "a search for a step's saddles with the learned potential PET-MAD (87 atoms): 1,790 s on 16 vCPUs (AMD EPYC).", "rev-vdW-DF2 search for a saddle and its ends in our DFT code, with the learned potential PET-MAD choosing the steps (87 atoms): 1,782 s on 16 vCPUs (AMD EPYC).", "rev-vdW-DF2 relaxation of a slab in our DFT code (84 atoms): 28 s on 16 vCPUs (AMD EPYC).", "rev-vdW-DF2 single point on a slab in our DFT code, with a search for lower electronic states, 3 runs (84 to 87 atoms): 16 to 365 s each on 16 vCPUs (AMD EPYC).", "r²SCAN+rVV10 single point on a slab in our DFT code, with a search for lower electronic states, 2 runs (84 to 87 atoms): 105 to 180 s each on 16 vCPUs (AMD EPYC).", "optB88-vdW single point on a slab in our DFT code, with a search for lower electronic states, 2 runs (84 to 87 atoms): 30 to 68 s each on 16 vCPUs (AMD EPYC).", "RPBE single point on a slab in our DFT code, with a search for lower electronic states, 2 runs (84 to 87 atoms): 25 to 46 s each on 16 vCPUs (AMD EPYC).", "searches for saddles and their ends with a learned potential, and not DFT (87 atoms): 50 s on one shared H100.", "rev-vdW-DF2 force constants of an adsorbate by finite differences in our DFT code (87 atoms): 365 s on 16 vCPUs (AMD EPYC)."]}